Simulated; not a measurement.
{"formula": "MgZn2V3O8", "space_group": "C2/m", "property": "orbital make-up of the electronic states", "method": {"name": "r²SCAN+U (U = 1 eV on V), with Löwdin's projections of the states", "program": "our DFT code", "known_error": "In our tests on eleven compounds of Cr to Ni, VASP's U, which acts on other orbitals than our DFT code's, gave the d states 1 to 9 points more of the valence edge, in one made the lowest empty state another band's, and moved the d states' centre up by up to 0.4 eV and the anion's p down by up to 0.6 in the five where those were compared, while another choice of orbitals often changes a share by 10 to 60% of itself."}, "notes": ["Our DFT code projects the states on free atoms' orbitals, made orthogonal by Löwdin's method, and our own script averages over energy, so counts and shares are approximate.", "A shell's centre is the mean energy of the middle 80% of its filled states, over all its element's atoms, and its marks are the means around their 10% and 90% points. Its count includes its share of the bonds, so a formally empty shell has one too.", "What a shell has below the lowest energy that is counted, as in the 2s bands of N, O and F, is left out, so its count can be short.", "In our tests against measurement (in arXiv:1505.05245 and arXiv:2007.11150), r²SCAN put the d states of Zn and Cd 1.6 to 3.2 eV too high.", "Energies are from the valence-band top, and states are counted down to −12 eV, or −17 for Zn 3d. A shell may have gaps between its marks, so its centre is a mean and needn't be a level. Weight in a distant band can pull a mark far out, and the centre too.", "The U lowers the filled states of the shell that it acts on and raises the empty ones, so these figures depend on its size.", "The shares of the highest filled and the lowest empty state are means over any states that are degenerate with them. Those within 0.3 eV can differ, since a flatter band nearby can outweigh that state.", "The rest of the states lies in shells that aren't named, such as most elements' outer s, or in no orbital, as between the atoms. Most metals' empty p shells aren't projected on, so their neighbours' counts and shares take in part of that weight.", "The remaining notes are on the crystal's structure and ground state.", "In our tests on oxides, the gap in r²SCAN with a U missed measured ones by 0.5 eV on average, and was about as often too wide as too narrow.", "r²SCAN+U can choose the wrong magnetic order, or give one to a crystal that really has none."], "caution": "The crystal's structure or ground state is in some doubt; see the notes after the results.", "values": {"filled_shells": {"Zn 3d": {"electrons_per_atom": 9.9, "centre_eV": -5.92, "lower_mark_eV": -6.9, "upper_mark_eV": -3.6}, "V 3d": {"electrons_per_atom": 3.0, "centre_eV": -2.93, "lower_mark_eV": -6.5, "upper_mark_eV": -0.2}, "O 2p": {"electrons_per_atom": 5.2, "centre_eV": -4.41, "lower_mark_eV": -6.7, "upper_mark_eV": -2.5}}, "shares_within_0.3_eV_of_the_valence_band_top_percent": {"V 3d": 76, "O 2p": 21, "Zn 3d": 1, "the rest": 2}, "shares_within_0.3_eV_of_the_conduction_band_bottom_percent": {"V 3d": 81, "O 2p": 16, "the rest": 2}, "shares_of_the_highest_filled_state_percent": {"V 3d": 71, "O 2p": 27, "Zn 3d": 1, "the rest": 1}, "shares_of_the_lowest_empty_state_percent": {"V 3d": 81, "O 2p": 15, "the rest": 3}}, "structure": {"cell": {"a": 10.107, "b": 5.939, "c": 5.987, "beta": 125.23}, "sites": [["Mg", "2a", 0, 0, 0], ["Zn", "4i", 0.3755, 0, 0.1328], ["V", "2c", 0, 0, 0.5], ["V", "4f", 0.25, 0.25, 0.5], ["O", "4i", 0.2352, 0, 0.7264], ["O", "4i", 0.246, 0, 0.2777], ["O", "8j", 0.0103, 0.2279, 0.2699]], "relaxed_in": "r²SCAN+U (U = 1 eV on V)", "starting_structure": "a calculated one from the Materials Project"}, "ground_state": {"method": "r²SCAN+U", "program": "our DFT code", "energy_above_hull_meV_per_atom": 0, "magnetic_order": "antiferromagnetic"}, "notes_on_the_results": {"notes": ["The remaining notes are on the crystal's structure and ground state.", "The crystal's relaxation began in space group P-1 with 14 atoms in the primitive cell, and ended within 0.03 Å of the higher symmetry of space group C2/m.", "In its magnetic order, a distortion shifts atoms by up to 0.03 Å, which is averaged out in the structure that is given.", "The electrons with a U may settle in several states, and this is the lowest that a search found in this cell."]}, "run_times": {"this_property": ["Our DFT code, r²SCAN+U single point with density of states (28 atoms, 100 k-points, 700-point k-mesh for the density of states, spin-polarised): 8.4 min on 16 vCPUs (AMD EPYC)."]}}